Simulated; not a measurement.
{"formula": "LaPd4Cu2", "space_group": "I4/mmm", "property": "Bader charges", "method": {"name": "r²SCAN, with Bader's analysis of the density", "program": "our DFT code", "known_error": "In our tests on over 100 crystals, our DFT code's and VASP's mean charges of an element differed by 0.01 e in the median, and by about 0.3 e at most, in perchlorates, where our DFT code's match a calculation with all the electrons."}, "notes": ["A Bader charge is not an oxidation state: in a salt it's usually smaller, and in an alloy it also counts how the atoms share the space.", "Our own script averages the atoms' charges, and gives any maximum of the density on a bond between two like atoms of a non-metal or metalloid to those atoms.", "Electrons between the atoms, as in an electride, count as an atom's unless the density has a maximum there."], "values": {"mean_charges_e": {"La": 1.58, "Pd": -0.45, "Cu": 0.11}, "mean_basin_volumes_Å3": {"La": 18.9, "Pd": 17.8, "Cu": 12.8}}, "structure": {"cell": {"a": 6.652, "c": 5.235}, "sites": [["La", "2a", 0, 0, 0], ["Pd", "8h", 0.2972, 0.2972, 0], ["Cu", "4d", 0, 0.5, 0.25]], "relaxed_in": "r²SCAN", "starting_structure": "a calculated one from the Alexandria database"}, "ground_state": {"method": "r²SCAN", "program": "our DFT code", "energy_above_hull_meV_per_atom": 75, "magnetic_order": "none"}, "notes_on_the_results": {"notes": ["The remaining notes are on the crystal's structure and ground state.", "The crystal's relaxation began in space group Immm with 7 atoms in the primitive cell, and ended within 0.03 Å of the higher symmetry of space group I4/mmm."]}, "run_times": {"this_property": ["Our DFT code, r²SCAN single point with Bader charges (7 atoms, 768 k-points): 40 s on 4 vCPUs (Intel Xeon)."]}}